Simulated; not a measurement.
{"material": "Pm-3m TaIr₃(100) on R-3m Bi(0001)", "family": "joints between two conductors", "design": {"substrate": "Bi", "film": "TaIr3", "fit": 1}, "method": "One abrupt interface between two stoichiometric slabs in vacuum, at 0 K, with the film strained to the substrate. Indices are on the axes of each space group's standard setting. Each crystal was relaxed beforehand in r²SCAN+rVV10 in VASP. The learned potential PET-MAD ranked its faces and endings, and with D3 chose the arrangement, and but for magnetic metals and some other magnets set the film's thinning and inner displacements and each slab's far face, which DFT holds as they are. r²SCAN+rVV10 in our DFT code (PAW, 480 eV, dipole correction) relaxed up to 6 Å on each side of the interface, and the same atoms of each slab alone, for up to three pairs of endings. The values are those of the pair with the highest work of separation less the cost of its two cuts, which is the potential's less what the bare slabs gain in DFT.", "check_against_measurements": {"summary": "The works were compared with published values for 30 pairs. The 6 pairs of solid elements, whose values rest on estimated surface energies, were 0.27 J/m² off (root mean square), but the 24 of a metal on a carbide, nitride or boride, mostly measured as liquid drops and then raised by 28% (the median by which the solid metals' calculated surface energies exceed their liquids' measured surface tensions), were 1.3 J/m² too high on average, and their differences hardly beat predicting none (1.15 against 1.26 J/m²). The work functions of 41 faces, nearly all of elements, were 0.31 eV off, and 0.11 eV too low on average. Works between other compounds, and the distance, are unchecked. About a fifth of the library was added after this comparison: most of its magnets, ordered alloys and semimetals, every crystal of over 24 atoms, and those with Pr, Nd or a noble gas.", "properties": {"work of separation": {"bar": "missed, with an error in a change of 1.18 J/m², against a bar of 0.45 and 1.44 for predicting no change", "least_change_taken_as_resolved": "1.45 J/m²"}, "contact potential": {"bar": "missed, with an error in a change of 0.41 eV, against a bar of 0.30 and 0.82 for predicting no change", "least_change_taken_as_resolved": "0.45 eV"}}}, "warnings": ["Nothing tests how far the two crystals would react in time, or whether this interface could be grown. Other faces, endings or oxygen contents can give very different values."], "caution": "Some of these results are doubtful; see the notes after them.", "substrate": {"formula": "Bi", "space_group": "R-3m", "lattice_lengths_A": [4.524, 4.524, 12.052], "face": "(0001)", "cells_in_the_ending": 1, "outer_planes_before_relaxing": "Bi, Bi at 1.6 Å", "bare_work_function_eV": 4.15}, "film": {"formula": "TaIr3", "space_group": "Pm-3m", "lattice_lengths_A": [3.886, 3.886, 3.886], "face": "(100)", "cells_in_the_ending": 1, "outer_planes_before_relaxing": "Ir₂, TaIr at 1.9 Å", "on_the_relaxed_bare_face": "each element's outermost atom lies at a depth of 0.0 Å for Ir and 1.8 Å for Ta", "note": "The lattice lengths are the unstrained crystal's, and the bare levels the strained film's.", "bare_work_function_eV": 5.01}, "fit": "6 cells of TaIr₃(100) on 5 of Bi(0001), with [001] along [10-10], in 88.6 Å² and 102 atoms; the film is strained by +0.8% and −3.0% in the plane and +1.0% along its normal", "values": {"work_of_separation_J_per_m2": 2.69, "shortest_distance_across_A": 2.71, "contact_potential_eV": 0.87}, "standard_errors": {}, "definitions": {"work_of_separation_J_per_m2": "The energy to part the interface into two relaxed slabs, with the film still strained.", "shortest_distance_across_A": "The shortest distance between an atom of the substrate and one of the film.", "contact_potential_eV": "The film's work function less the substrate's, on the bare faces that join."}, "search": ["the learned potential PET-MAD, with D3's dispersion, relaxed 32 placings of 2 pairs of endings, and has a work of separation of 2.68 J/m² for this one", "Bi ends, before relaxing and in one cell of its face, in Bi, Bi at 1.6 Å", "TaIr₃ ends, before relaxing and in one cell of its face, in Ir₂, TaIr at 1.9 Å"], "other_endings": ["in the same DFT with TaIr₃ ending in TaIr, Ir₂ at 1.9 Å, which ranks 0.80 J/m² behind: contact potential +1.02 eV and work of separation 1.86 J/m², with a bare work function of 5.16 eV for TaIr₃ and Ir–Bi nearest across (its joined cell's furthest atom, of Bi, moved 0.35 Å)"], "bonding": "shortest distance across 2.71 Å (Ir–Bi, the film's atom first); contacts within 1.17 times their covalent radii and 0.7 Å of both atoms' shortest: Ir–Bi 31.6 per nm² at 2.71–3.06 Å", "structure": {"cell_A": [[0.0, 7.835, 0.0], [-11.309, -3.918, 0.0], [0.0, 0.0, 35.84]], "symbols": "Bi Bi Bi Bi Bi Bi Bi Bi Bi Bi Bi Bi Bi Bi Bi Bi Bi Bi Bi Bi Bi Bi Bi Bi Bi Bi Bi Bi Bi Bi Ta Ir Ir Ir Ta Ir Ir Ir Ta Ir Ir Ir Ta Ir Ir Ir Ta Ir Ir Ir Ta Ir Ir Ir Ta Ir Ir Ir Ta Ir Ir Ir Ta Ir Ir Ir Ta Ir Ir Ir Ta Ir Ir Ir Ta Ir Ir Ir Ta Ir Ir Ir Ta Ir Ir Ir Ta Ir Ir Ir Ta Ir Ir Ir Ta Ir Ir Ir Ta Ir Ir Ir", "substrate_atoms": 30, "positions_from_the_learned_potential_A": [[-9.05, 2.62, 6.94], [-6.79, 3.92, 8.54], [-6.79, 1.3, 11.09], [-9.06, 2.58, 12.67], [-4.72, 0.18, 15.02], [-7.0, 1.99, 17.02], [-4.53, 2.62, 6.94], [-2.27, 3.92, 8.54], [-2.26, 1.3, 11.09], [-4.51, 2.53, 12.74], [-10.5, -1.7, 17.15], [-2.68, 2.04, 17.05], [-6.79, -1.3, 6.94], [-4.53, 0.01, 8.54], [-4.53, 5.22, 11.09], [-6.77, -1.26, 12.73], [-0.96, 4.37, 15.11], [-2.7, 6.45, 17.08], [-0.01, 2.62, 6.94], [-9.05, 0.01, 8.54], [-9.05, -2.61, 11.09], [-0.01, 2.61, 12.65], [-4.86, 4.22, 17.0], [-6.99, -1.39, 17.06], [-2.27, 6.53, 6.94], [-0.01, 0.01, 8.54], [-0.0, 5.22, 11.09], [-2.35, 6.52, 12.81], [-9.16, 0.29, 14.9], [-10.47, 2.39, 17.16], [-8.59, 0.34, 28.9], [-10.48, 2.3, 28.89], [-8.6, 2.3, 26.99], [-10.48, 0.34, 26.98], [-8.6, 0.34, 24.97], [-10.48, 2.3, 25.01], [-8.59, 2.3, 23.06], [-10.48, 0.34, 23.07], [-8.6, 0.34, 21.02], [-10.48, 2.29, 21.12], [-8.61, 2.31, 19.22], [-10.48, 0.34, 19.16], [-8.59, 4.26, 28.9], [-10.48, -1.62, 28.89], [-8.6, -1.62, 26.99], [-10.48, -3.58, 26.98], [-8.6, 4.26, 24.97], [-10.48, -1.62, 25.01], [-8.59, -1.62, 23.06], [-10.48, -3.58, 23.08], [-8.59, 4.26, 21.06], [-10.48, -1.61, 21.12], [-8.62, -1.62, 19.23], [-10.48, -3.58, 19.25], [-1.05, 4.26, 28.9], [-2.94, 6.21, 28.89], [-1.06, 6.21, 26.99], [-2.94, 4.26, 26.98], [-1.06, 4.26, 24.97], [-2.94, 6.22, 25.01], [-1.07, 6.21, 23.06], [-2.95, 4.26, 23.06], [-1.05, 4.26, 21.03], [-2.96, 6.2, 21.07], [-1.03, 6.22, 19.23], [-2.91, 4.25, 19.13], [-1.05, 0.34, 28.9], [-2.94, 2.3, 28.89], [-1.06, 2.3, 26.99], [-2.94, 0.34, 26.98], [-1.06, 0.34, 24.97], [-2.94, 2.3, 25.01], [-1.07, 2.3, 23.07], [-2.95, 0.34, 23.06], [-1.07, 0.34, 21.05], [-2.96, 2.31, 21.07], [-1.04, 2.3, 19.22], [-2.94, 0.34, 19.21], [-4.82, 4.26, 28.9], [-6.71, -1.62, 28.89], [-4.83, -1.62, 26.99], [-6.71, 4.26, 26.98], [-4.83, 4.26, 24.97], [-6.71, -1.62, 25.01], [-4.83, -1.62, 23.05], [-6.7, 4.26, 23.06], [-4.83, 4.26, 20.97], [-6.69, -1.63, 21.07], [-4.83, -1.62, 19.1], [-6.75, 4.25, 19.14], [-4.82, 0.34, 28.9], [-6.71, 2.3, 28.89], [-4.83, 2.3, 26.99], [-6.71, 0.34, 26.98], [-4.83, 0.34, 24.97], [-6.71, 2.3, 25.01], [-4.83, 2.3, 23.06], [-6.71, 0.34, 23.05], [-4.83, 0.33, 21.02], [-6.69, 2.31, 21.07], [-4.82, 2.29, 19.11], [-6.71, 0.34, 19.18]], "relaxed_positions_A": [[-9.05, 2.62, 6.94], [-6.79, 3.92, 8.54], [-6.79, 1.3, 11.09], [-9.05, 2.59, 12.66], [-4.66, 0.11, 14.93], [-6.99, 2.07, 17.08], [-4.53, 2.62, 6.94], [-2.27, 3.92, 8.54], [-2.26, 1.3, 11.09], [-4.5, 2.55, 12.75], [-10.48, -1.64, 17.19], [-2.69, 2.06, 17.07], [-6.79, -1.3, 6.94], [-4.53, 0.01, 8.54], [-4.53, 5.22, 11.09], [-6.78, -1.29, 12.78], [-1.02, 4.43, 15.01], [-2.68, 6.48, 17.11], [-0.01, 2.62, 6.94], [-9.05, 0.01, 8.54], [-9.05, -2.61, 11.09], [-0.0, 2.59, 12.68], [-4.83, 4.27, 16.9], [-6.98, -1.36, 17.09], [-2.27, 6.53, 6.94], [-0.01, 0.01, 8.54], [-0.0, 5.22, 11.09], [-2.41, 6.56, 12.86], [-9.2, 0.3, 14.8], [-10.47, 2.39, 17.19], [-8.59, 0.36, 28.92], [-10.48, 2.32, 28.92], [-8.59, 2.32, 27.01], [-10.48, 0.37, 27.0], [-8.59, 0.37, 25.0], [-10.48, 2.32, 25.04], [-8.59, 2.32, 23.09], [-10.48, 0.37, 23.09], [-8.59, 0.37, 21.03], [-10.48, 2.32, 21.16], [-8.61, 2.33, 19.24], [-10.49, 0.37, 19.21], [-8.59, 4.28, 28.92], [-10.48, -1.6, 28.92], [-8.59, -1.6, 27.01], [-10.48, -3.55, 27.0], [-8.59, 4.28, 25.0], [-10.48, -1.59, 25.04], [-8.59, -1.59, 23.09], [-10.48, -3.55, 23.09], [-8.59, 4.28, 21.04], [-10.48, -1.58, 21.15], [-8.62, -1.59, 19.25], [-10.48, -3.55, 19.27], [-1.05, 4.28, 28.92], [-2.94, 6.24, 28.92], [-1.05, 6.24, 27.01], [-2.94, 4.28, 27.0], [-1.05, 4.28, 25.0], [-2.94, 6.24, 25.04], [-1.06, 6.24, 23.09], [-2.95, 4.28, 23.08], [-1.05, 4.28, 21.03], [-2.96, 6.23, 21.11], [-1.04, 6.25, 19.26], [-2.93, 4.28, 19.17], [-1.05, 0.36, 28.92], [-2.94, 2.32, 28.92], [-1.05, 2.32, 27.01], [-2.94, 0.37, 27.0], [-1.05, 0.37, 25.0], [-2.94, 2.32, 25.04], [-1.06, 2.32, 23.09], [-2.95, 0.36, 23.08], [-1.06, 0.37, 21.06], [-2.96, 2.34, 21.11], [-1.04, 2.32, 19.24], [-2.93, 0.37, 19.24], [-4.82, 4.28, 28.92], [-6.71, -1.6, 28.92], [-4.82, -1.6, 27.01], [-6.71, 4.28, 27.0], [-4.82, 4.28, 25.0], [-6.71, -1.59, 25.04], [-4.83, -1.6, 23.08], [-6.7, 4.28, 23.09], [-4.83, 4.28, 20.99], [-6.69, -1.6, 21.1], [-4.82, -1.6, 19.13], [-6.73, 4.28, 19.17], [-4.82, 0.36, 28.92], [-6.71, 2.32, 28.92], [-4.82, 2.32, 27.01], [-6.71, 0.37, 27.0], [-4.82, 0.37, 25.0], [-6.71, 2.32, 25.04], [-4.82, 2.33, 23.08], [-6.71, 0.36, 23.08], [-4.83, 0.37, 21.01], [-6.69, 2.33, 21.1], [-4.82, 2.33, 19.12], [-6.72, 0.37, 19.21]], "largest_force_eV_per_A": 0.066}, "notes_on_the_results": {"warnings": ["Bi has few states at its Fermi level, which its faces, strain or doping can therefore move, and it's calculated without spin–orbit coupling.", "The joined cell has rearranged, moving an atom of Bi in Bi by 3.2 Å, and another search could end elsewhere."]}, "run_times": ["structure search with the learned potential PET-MAD and D3 (102 atoms): 170 s on 16 vCPUs (AMD EPYC).", "r²SCAN+rVV10 relaxation of a slab in our DFT code, 5 runs (30 to 102 atoms): 45 to 286 s each on 16 vCPUs (Intel Xeon).", "r²SCAN+rVV10 single point of a slab in our DFT code, 2 runs (102 atoms): 283 to 325 s each on 60 vCPUs (Intel Xeon).", "r²SCAN+rVV10 single point of a slab in our DFT code, 3 runs (30 to 72 atoms): 65 to 293 s each on 16 vCPUs (AMD EPYC, Intel Xeon)."]}